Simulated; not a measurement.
{"formula": "Fe2(TeO3)3", "space_group": "Pnma", "property": "Bader charges", "method": {"name": "r²SCAN+U (U = 2.5 eV on Fe), with Bader's analysis of the density", "program": "our DFT code", "known_error": "In our tests on over 100 crystals, our DFT code's and VASP's mean charges of an element differed by 0.01 e in the median, and by about 0.3 e at most, in perchlorates, where our DFT code's match a calculation with all the electrons."}, "notes": ["Sites are numbered by element in the order of the structure's list, and are given only where an element's atoms differ by 0.05 e or more.", "A Bader charge is not an oxidation state: in a salt it's usually smaller, and in an alloy it also counts how the atoms share the space.", "Our own script averages the atoms' charges, and gives any maximum of the density on a bond between two like atoms of a non-metal or metalloid to those atoms.", "The values leave out spin–orbit coupling.", "The remaining notes are on the crystal's structure and ground state.", "In our tests on oxides, the gap in r²SCAN with a U missed measured ones by 0.5 eV on average, and was about as often too wide as too narrow.", "r²SCAN+U can choose the wrong magnetic order, or give one to a crystal that really has none."], "values": {"mean_charges_e": {"Fe": 1.97, "Te": 2.4, "O": -1.24}, "charges_of_unlike_sites_e": {"Te1": 2.36, "Te2": 2.43, "Te3": 2.41}, "mean_basin_volumes_Å3": {"Fe": 7.8, "Te": 17.9, "O": 14.7}}, "structure": {"cell": {"a": 9.577, "b": 7.555, "c": 11.127}, "sites": [["Fe", "8d", 0.2261, 0.0556, 0.0579], ["Te", "4c", 0.0375, 0.25, 0.4893], ["Te", "4c", 0.0348, 0.25, 0.8372], ["Te", "4c", 0.3891, 0.25, 0.3209], ["O", "4c", 0.08, 0.25, 0.0069], ["O", "4c", 0.2587, 0.25, 0.1888], ["O", "4c", 0.3488, 0.25, 0.9622], ["O", "8d", 0.0933, 0.5647, 0.1568], ["O", "8d", 0.0972, 0.0661, 0.5934], ["O", "8d", 0.1983, 0.5645, 0.9031]], "relaxed_in": "r²SCAN+U (U = 2.5 eV on Fe)", "starting_structure": "a calculated one from the Materials Project"}, "ground_state": {"method": "r²SCAN+U", "program": "our DFT code", "energy_above_hull_meV_per_atom": 5, "magnetic_order": "antiferromagnetic"}, "run_times": {"this_property": ["Our DFT code, r²SCAN+U single point with Bader charges (56 atoms, 54 k-points, spin-polarised): 4.0 min on 16 vCPUs (AMD EPYC)."]}}